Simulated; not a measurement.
{"material": "amorphous SiO₂/largely crystalline HfO₂ with an oxide layer of 75% Y and 25% Ga", "family": "dipole layers between amorphous silica and largely crystalline hafnia", "design": {"dopant": "Ga", "codopant": "Y", "share": 75}, "added_cations_1e14_per_cm2": {"Ga": 1.81, "Y": 5.44}, "method": "Learned potentials made this structure. NEP89 quenched the two films, and PET-MAD relaxed them, and then, with every mass set to 25 u, melted the middle of the stack at 5000 K, held it at 3200 K for 4.5 ps, cooled it to 1400 K in 9 ps and then to 100 K, and relaxed it. r²SCAN at 500 eV (PAW, Γ point, dipole correction) then relaxed it for up to 12 steps, towards 0.12 eV/Å. Atoms tagged 0 stayed where the potentials put them, and those tagged 2 moved as one body. The undoped stacks' and crystalline oxides' values were calculated beforehand in the DFT code, with the same PAW files. A threshold shift is the vacuum step of a blank, which is the same stack with a layer of HfO₂, less this stack's.", "check_against_measurements": "This method missed its check: for six elements, differences between mean shifts were 0.32 V off, where 0.25 was allowed and predicting no change gives 0.44. That supports a large change's direction, and not its size. The other quantities are unchecked. No measured shift was compared for Ga. Measured with Y alone, in other stacks: −0.14 V for 0.1 nm of its oxide, and −0.22 V for 0.7 nm (Zheng et al., IEEE Transactions on Electron Devices, 2022).", "limits": "There is no silicon channel, gate metal or fixed charge, and the layer was put at the interface by hand. The potentials have no explicit long-range electrostatics. PET-MAD's energies favour large dipoles more than r²SCAN's do, so it probably exaggerates differences between layers. The slab's free faces can set its gap. The melt's height is fixed by an assumed volume for each oxide, which the added thickness mostly repeats.", "note": "This is one small glass. Its step scatters from glass to glass by 0.6 to 1.2 V, depending on the layer, so only the mean of many is a prediction. A state's shares are as the DFT code divides it among the atoms, and another division would give other shares.", "zero_of_the_shifts": "The blank only adds HfO₂ to HfO₂, which should shift nothing, yet its vacuum step lies 0.26 ± 0.05 V from that of the stack with no layer, for an unknown cause. So the zero of these shifts is unsure by about that much, and those from the blank were mostly more negative than the measured ones. This layer's mean shift is negative from the blank and positive from the stack with no layer, so the calculation doesn't show which way it moves a threshold.", "threshold_shift_of_all_cells_V": {"mean": -0.229, "standard_error": 0.067, "cells": 128, "mean_from_the_stack_with_no_layer": 0.036}, "r2SCAN": {"vacuum_step_hafnia_less_silica_eV": 0.776, "slab_gap_eV": 3.486, "highest_filled_state_shares": {"Si": 0.0, "O": 0.95, "Hf": 0.05, "Ga": 0.0, "Y": 0.0}, "lowest_empty_state_shares": {"Si": 0.29, "O": 0.7, "Hf": 0.0, "Ga": 0.0, "Y": 0.01}, "threshold_shift_V": -2.256, "largest_force_left_eV_per_angstrom": 0.077, "dopants": {"Ga": {"effective_coordination_number": 4.39, "oxygen_bond_angstrom": 1.881, "share_of_its_oxygens_on_Si": 0.22, "share_of_its_oxygens_on_Hf": 0.78}, "Y": {"effective_coordination_number": 5.08, "oxygen_bond_angstrom": 2.266, "share_of_its_oxygens_on_Si": 0.32, "share_of_its_oxygens_on_Hf": 0.59}}, "Si_O_Si_bridges": 43, "oxygens_on_one_Si": 9, "O_O_bonds": 0}, "structure_from_the_learned_potentials": {"cell_angstrom": [10.5, 10.5, 29.0], "elements": "Si O Si O O O O O O Si O O Si O O O Si O O O Si O O O Si O O O O O Si O Si Si Si Si Si Si O O O O O Si Si O O O Si O O Si O Si Si O O Si O Si O O O O Si O O O O O Si O O Hf O O O O O O O O Hf Hf O Hf O O Hf O O O O O O O O O Hf Hf Hf Hf Hf Hf Hf O Hf O O O O O Hf Hf Hf Hf O O O Hf O O O Hf O O O Hf O O O O O Hf Hf O O O O Hf O Hf O O O Ga O Y O O Y O Ga O O O O Y Y O Y O O Y", "tags": "00101001100001000111111100000101000011100011011011010110011001000110111021122122111211212121211222121211122111121121221122221122221212211212122111111111111111111111", "positions_angstrom": [[4.132, 8.754, 6.083], [2.688, 8.373, 5.381], [10.326, 10.044, 12.329], [7.721, 10.191, 6.444], [8.903, 9.352, 11.877], [3.812, 10.216, 6.691], [1.936, 1.716, 6.202], [3.894, 2.905, 10.305], [5.267, 1.369, 12.642], [5.612, 3.394, 6.795], [0.353, 2.418, 8.291], [10.269, 0.332, 6.798], [8.254, 7.881, 8.619], [9.358, 2.939, 10.463], [8.756, 3.938, 8.054], [3.432, 5.638, 8.501], [9.342, 2.672, 8.885], [3.253, 0.5, 11.178], [2.079, 6.938, 12.576], [6.314, 3.313, 11.218], [3.595, 6.679, 11.862], [8.611, 5.213, 14.479], [0.025, 3.227, 12.967], [1.227, 6.672, 10.067], [0.407, 1.832, 6.753], [3.043, 1.366, 8.471], [9.001, 9.326, 8.601], [4.945, 4.82, 6.372], [0.233, 7.231, 5.703], [0.92, 9.026, 11.632], [9.237, 6.753, 6.141], [3.554, 7.398, 10.356], [8.638, 3.799, 6.427], [2.546, 6.866, 9.126], [3.883, 5.871, 6.946], [1.753, 7.31, 6.229], [0.92, 7.406, 11.498], [6.194, 2.735, 12.841], [5.416, 1.197, 9.684], [9.83, 2.774, 5.926], [2.514, 5.866, 6.051], [5.71, 3.415, 8.399], [3.462, 5.04, 11.613], [2.849, 3.598, 11.462], [7.04, 8.724, 6.225], [5.488, 3.674, 13.946], [1.404, 3.326, 10.818], [8.46, 1.379, 8.407], [5.592, 2.826, 9.888], [0.176, 1.004, 11.64], [4.424, 7.41, 6.971], [8.57, 7.764, 11.653], [5.634, 8.903, 5.421], [8.663, 6.849, 14.351], [0.066, 2.628, 11.5], [9.16, 6.843, 7.764], [8.917, 5.226, 5.714], [3.795, 1.22, 9.866], [7.942, 7.502, 10.17], [3.354, 1.25, 6.902], [6.888, 8.104, 7.747], [9.933, 6.873, 11.768], [7.098, 3.296, 6.13], [4.581, 2.198, 6.391], [8.854, 0.055, 7.557], [5.286, 10.42, 17.78], [6.477, 1.772, 16.079], [1.863, 7.658, 7.848], [7.779, 7.189, 12.951], [4.729, 7.119, 12.839], [3.68, 1.088, 12.701], [8.114, 7.74, 5.478], [9.028, 1.515, 23.564], [6.607, 5.069, 18.27], [7.925, 4.972, 19.914], [6.219, 1.513, 23.615], [9.029, 5.017, 23.562], [2.915, 3.639, 17.856], [1.289, 3.264, 21.803], [3.784, 8.514, 23.566], [5.175, 1.509, 19.725], [10.376, 5.242, 19.407], [1.386, 8.488, 18.271], [10.323, 10.262, 23.191], [7.853, 1.431, 19.784], [4.063, 3.295, 19.528], [3.779, 1.52, 23.56], [9.553, 2.704, 15.395], [7.656, 1.514, 22.092], [7.659, 6.836, 18.07], [3.82, 6.763, 21.606], [2.27, 6.573, 18.035], [9.035, 8.516, 23.565], [5.188, 5.026, 19.786], [10.477, 8.594, 19.769], [3.776, 5.017, 23.566], [6.218, 5.013, 23.616], [3.814, 3.271, 21.606], [6.309, 8.448, 17.758], [5.073, 6.764, 23.191], [6.565, 1.525, 18.141], [2.408, 5.015, 22.09], [9.333, 3.334, 19.383], [9.192, 6.947, 19.404], [3.934, 6.685, 19.431], [6.539, 3.264, 21.802], [10.326, 6.764, 23.187], [5.159, 8.483, 19.443], [2.69, 10.189, 18.127], [7.936, 9.93, 17.684], [2.624, 1.614, 19.867], [9.065, 3.263, 21.608], [7.543, 3.208, 15.379], [1.372, 1.51, 18.22], [7.656, 5.014, 22.091], [4.115, 10.254, 19.538], [9.068, 10.263, 21.607], [0.969, 5.015, 23.613], [3.779, 5.79, 15.324], [9.19, 10.224, 19.425], [0.969, 1.513, 23.619], [6.225, 8.516, 23.617], [6.542, 10.263, 21.799], [5.068, 3.264, 23.189], [7.924, 8.586, 19.99], [2.692, 8.427, 19.947], [6.544, 6.766, 21.805], [5.076, 10.262, 23.19], [1.292, 10.265, 21.803], [3.819, 10.261, 21.608], [7.986, 3.311, 17.819], [9.069, 6.766, 21.605], [5.18, 6.56, 17.805], [2.411, 8.515, 22.091], [2.405, 1.515, 22.092], [1.269, 4.63, 15.096], [2.659, 4.963, 20.02], [1.295, 6.766, 21.797], [10.191, 7.519, 17.531], [10.319, 3.263, 23.192], [5.412, 3.258, 17.96], [7.66, 8.514, 22.092], [0.976, 8.513, 23.614], [10.342, 1.474, 19.631], [10.398, 10.288, 13.935], [10.151, 4.238, 14.516], [1.852, 8.672, 16.145], [9.583, 9.03, 16.113], [7.789, 7.664, 15.442], [2.155, 1.47, 16.248], [0.917, 1.666, 14.56], [0.127, 10.306, 17.726], [1.491, 4.845, 18.503], [6.399, 4.822, 16.117], [5.21, 8.531, 16.008], [7.651, 2.494, 13.424], [3.067, 0.294, 13.913], [3.57, 10.062, 16.061], [4.271, 3.856, 16.012], [0.414, 3.298, 18.032], [1.836, 6.702, 15.148], [10.173, 7.387, 14.502], [2.939, 2.598, 12.756], [5.632, 6.736, 14.838]]}, "structure_after_r2SCAN": {"cell_angstrom": [10.5, 10.5, 29.0], "elements": "Si O Si O O O O O O Si O O Si O O O Si O O O Si O O O Si O O O O O Si O Si Si Si Si Si Si O O O O O Si Si O O O Si O O Si O Si Si O O Si O Si O O O O Si O O O O O Si O O Hf O O O O O O O O Hf Hf O Hf O O Hf O O O O O O O O O Hf Hf Hf Hf Hf Hf Hf O Hf O O O O O Hf Hf Hf Hf O O O Hf O O O Hf O O O Hf O O O O O Hf Hf O O O O Hf O Hf O O O Ga O Y O O Y O Ga O O O O Y Y O Y O O Y", "tags": "00101001100001000111111100000101000011100011011011010110011001000110111021122122111211212121211222121211122111121121221122221122221212211212122111111111111111111111", "positions_angstrom": [[4.132, 8.754, 6.083], [2.688, 8.373, 5.381], [10.222, 9.96, 12.232], [7.721, 10.191, 6.444], [8.808, 9.247, 11.802], [3.812, 10.216, 6.691], [1.936, 1.716, 6.202], [3.939, 2.867, 10.291], [5.261, 1.283, 12.505], [5.612, 3.394, 6.795], [0.353, 2.418, 8.291], [10.269, 0.332, 6.798], [8.254, 7.881, 8.619], [9.372, 2.937, 10.458], [8.756, 3.938, 8.054], [3.432, 5.638, 8.501], [9.342, 2.672, 8.885], [3.212, 0.449, 11.091], [2.061, 6.951, 12.502], [6.412, 3.229, 11.122], [3.573, 6.683, 11.81], [8.631, 5.1, 14.463], [0.136, 3.263, 12.942], [1.225, 6.608, 10.02], [0.407, 1.832, 6.753], [3.043, 1.366, 8.471], [9.001, 9.326, 8.601], [4.945, 4.82, 6.372], [0.233, 7.231, 5.703], [0.831, 8.99, 11.506], [9.237, 6.753, 6.141], [3.537, 7.44, 10.308], [8.638, 3.799, 6.427], [2.546, 6.866, 9.126], [3.883, 5.871, 6.946], [1.753, 7.31, 6.229], [0.887, 7.363, 11.435], [6.197, 2.651, 12.724], [5.42, 1.146, 9.598], [9.83, 2.774, 5.926], [2.514, 5.866, 6.051], [5.71, 3.415, 8.399], [3.413, 5.045, 11.519], [2.859, 3.573, 11.418], [7.04, 8.724, 6.225], [5.418, 3.641, 13.7], [1.434, 3.229, 10.752], [8.46, 1.379, 8.407], [5.623, 2.764, 9.849], [0.107, 0.979, 11.679], [4.424, 7.41, 6.971], [8.522, 7.642, 11.593], [5.634, 8.903, 5.421], [8.636, 6.724, 14.24], [0.083, 2.616, 11.493], [9.16, 6.843, 7.764], [8.917, 5.226, 5.714], [3.813, 1.193, 9.837], [7.884, 7.429, 10.111], [3.354, 1.25, 6.902], [6.888, 8.104, 7.747], [9.908, 6.798, 11.632], [7.098, 3.296, 6.13], [4.581, 2.198, 6.391], [8.854, 0.055, 7.557], [5.22, 10.495, 17.575], [6.189, 1.871, 15.813], [1.863, 7.658, 7.848], [7.743, 6.957, 12.82], [4.758, 7.131, 12.704], [3.671, 1.037, 12.596], [8.114, 7.74, 5.478], [8.823, 1.638, 23.204], [6.427, 5.175, 17.95], [7.747, 5.02, 19.555], [6.014, 1.635, 23.254], [8.824, 5.14, 23.201], [2.724, 3.681, 17.559], [1.084, 3.387, 21.442], [3.579, 8.636, 23.205], [5.0, 1.645, 19.437], [10.211, 5.368, 19.044], [1.256, 8.672, 17.921], [10.118, 10.385, 22.83], [7.705, 1.57, 19.446], [3.88, 3.422, 19.213], [3.574, 1.643, 23.2], [9.51, 2.538, 15.252], [7.451, 1.637, 21.731], [7.554, 6.901, 17.755], [3.615, 6.886, 21.245], [2.125, 6.679, 17.614], [8.83, 8.638, 23.204], [4.999, 5.164, 19.457], [10.297, 8.752, 19.416], [3.571, 5.14, 23.205], [6.013, 5.136, 23.255], [3.609, 3.394, 21.245], [6.255, 8.558, 17.616], [4.868, 6.887, 22.831], [6.368, 1.665, 17.875], [2.203, 5.138, 21.729], [9.172, 3.439, 19.053], [9.078, 7.064, 19.06], [3.762, 6.798, 19.087], [6.334, 3.387, 21.441], [10.121, 6.887, 22.826], [4.972, 8.562, 19.191], [2.578, 10.366, 17.824], [7.86, 10.023, 17.323], [2.449, 1.752, 19.542], [8.86, 3.386, 21.247], [7.454, 3.233, 15.239], [1.265, 1.673, 17.883], [7.451, 5.137, 21.73], [3.97, 10.368, 19.244], [8.863, 10.385, 21.247], [0.764, 5.138, 23.252], [3.675, 5.779, 15.042], [9.054, 10.364, 19.065], [0.764, 1.636, 23.258], [6.02, 8.638, 23.256], [6.337, 10.386, 21.438], [4.864, 3.387, 22.828], [7.7, 8.727, 19.571], [2.503, 8.532, 19.577], [6.339, 6.888, 21.444], [4.871, 10.385, 22.829], [1.087, 10.387, 21.442], [3.614, 10.384, 21.248], [7.848, 3.36, 17.442], [8.864, 6.888, 21.244], [5.067, 6.697, 17.474], [2.206, 8.638, 21.731], [2.2, 1.638, 21.731], [1.214, 4.679, 15.252], [2.459, 5.104, 19.644], [1.09, 6.889, 21.436], [10.102, 7.625, 17.204], [10.114, 3.386, 22.831], [5.244, 3.386, 17.671], [7.456, 8.637, 21.732], [0.771, 8.636, 23.254], [10.206, 1.588, 19.268], [10.265, 10.146, 13.836], [10.183, 4.134, 14.616], [1.86, 8.818, 15.879], [9.389, 9.105, 15.803], [7.738, 7.63, 15.223], [2.222, 1.65, 15.924], [0.833, 1.501, 14.376], [0.037, 10.441, 17.334], [1.319, 4.954, 18.102], [6.286, 4.87, 15.835], [5.214, 8.671, 15.792], [7.638, 2.394, 13.324], [2.996, 0.201, 13.73], [3.602, 10.162, 15.835], [4.052, 3.8, 15.674], [0.229, 3.42, 17.7], [1.763, 6.751, 15.162], [10.127, 7.316, 14.302], [2.963, 2.562, 12.697], [5.543, 6.794, 14.758]]}, "run_times": ["melt and quench of 2 cells with the learned potential PET-MAD, 64 runs (164 atoms): 2,831 to 5,038 s each on 4 vCPUs (AMD EPYC, Intel Xeon).", "r²SCAN relaxation, 128 runs (164 atoms): 103 to 878 s each on 16 vCPUs (AMD EPYC, Intel Xeon).", "HSE06 single point, 4 runs (164 atoms): 434 to 702 s each on 16 vCPUs (AMD EPYC, Intel Xeon)."]}